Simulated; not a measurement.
{"formula": "Nb2Se9", "space_group": "P-1", "property": "large polarons", "method": {"name": "r²SCAN+rVV10, by Fröhlich's model and Feynman's solution of it, from the band masses, the Born charges and the vibrations at Γ, with the response to a field in r²SCAN", "program": "dft", "known_error": "In our tests on six simple semiconductors and halides, the electrons' coupling lay within 20% of the value that follows from measurements in five (listed by Devreese, arXiv:cond-mat/0004497) and was half of it in CuCl (whose measured phonon we took from memory), and holes, edges of d or f bands and compounds of Pb, Bi or Po weren't tested."}, "notes": ["Spin–orbit coupling is left out. Where the edge is made of the p, d or f levels of Se, it can change a mass severalfold, and the other values change with the mass.", "Masses are in electron masses, at the polar phonons' energy from each band edge, and α is the Fröhlich coupling. The model leaves out short-range forces, which can trap a carrier whatever its α.", "Here k is in the reciprocal vectors of the cell that is given."], "caution": "Some of these results are doubtful; see the notes after them.", "values": {"electron_frohlich_coupling": null, "electron_polaron_binding_meV": null, "electron_polaron_mass_m_e": null, "hole_frohlich_coupling": null, "hole_polaron_binding_meV": null, "hole_polaron_mass_m_e": null, "mean_longitudinal_polar_phonon_meV": null}, "structure": {"cell": {"a": 8.213, "b": 8.351, "c": 8.464, "alpha": 98.83, "beta": 94.66, "gamma": 91.96}, "sites": [["Nb", "2i", 0.0838, 0.1375, 0.1023], ["Nb", "2i", 0.4109, 0.4022, 0.3626], ["Se", "2i", 0.0515, 0.5936, 0.7793], ["Se", "2i", 0.0759, 0.8405, 0.1747], ["Se", "2i", 0.1089, 0.2878, 0.4146], ["Se", "2i", 0.1666, 0.0258, 0.8104], ["Se", "2i", 0.2303, 0.4265, 0.0884], ["Se", "2i", 0.311, 0.6824, 0.5046], ["Se", "2i", 0.4046, 0.0954, 0.1913], ["Se", "2i", 0.4646, 0.3039, 0.6445], ["Se", "2i", 0.4734, 0.6889, 0.917]], "relaxed_in": "r²SCAN+rVV10", "starting_structure": "a calculated one from the Materials Project"}, "ground_state": {"method": "r²SCAN+rVV10", "program": "dft", "energy_above_hull_meV_per_atom": 0, "magnetic_order": "none"}, "notes_on_the_results": {"notes": ["A polar vibration is so soft that the coupling depends on small errors in the forces. The lowest polar one lies at 36 cm⁻¹, and its kinetic energy is 88% Se and 12% Nb. Adding (2.5 meV)² to the square of each vibration's energy changes the coupling by more than our limit of 8%.", "ε∞ is 8.49 and ε₀ is 12.7, and 1/ε∞ − 1/ε₀, as a mean over directions, is 0.0327. The longitudinal polar modes that screen most lie between 6 and 20 meV. One mean stands for them only roughly. Of all this, only ε∞ counts as a value.", "Electrons, at a point near k = (0.4, −0.54, 0.38): the conductivity mass is 1.2, and α uses ⟨√m⟩² = 1.4. Summed over the polar modes, α is 1.21, and with a mean phonon of 12 meV the length √(ħ/2mω) is 15.2 Å. The polaron is bound by 14.2 meV, and its mass is 1.7. With the band's anisotropy, the coupling is taken to add to the polaron's mass as α = 1.88 would in a round band. By direction and band, the masses run from about 0.56 to 4.3 or more, so one mass stands for them only roughly. None of these numbers for the electrons counts as a value, since they rest on that soft vibration.", "Holes, at the zone-boundary point k = (0, 0.5, −0.5): the conductivity mass is 2.1, and α uses ⟨√m⟩² = 2.8. Summed over the polar modes, α is 2.11, and with a mean phonon of 11 meV the length √(ħ/2mω) is 10.9 Å. The polaron is bound by 24.5 meV, and its mass is 3.6. With the band's anisotropy, the coupling is taken to add to the polaron's mass as α = 2.69 would in a round band. By direction and band, the masses run from about 0.87 to 11 or more, so one mass stands for them only roughly. None of these numbers for the holes counts as a value, since they rest on that soft vibration.", "With so narrow a calculated gap, ε∞ and a light band's mass can be far off, and the polarons' values with them.", "The remaining notes are on the crystal's structure and ground state.", "At its size, the gap in r²SCAN+rVV10 is typically 20 to 40% too narrow, by our tests, and can be under half the real one."]}, "run_times": {"this_property": ["r²SCAN+rVV10 finite-difference Γ-point phonons with their ground state (22 atoms, 48 k-points): 36 s on one H100 GPU.", "r²SCAN DFPT permittivity and Born charges with their ground state (22 atoms, 48 k-points, 48-point k-mesh for the density and further k-points of its own for the field's response): 2.5 min on 16 vCPUs (AMD EPYC).", "r²SCAN+rVV10 single point with band energies, 2 runs (22 atoms, 48 k-points): 68 s (bands at 189 k-points) and 77 s (bands at 392 k-points) on 16 vCPUs (AMD EPYC).", "Together these used 78 vCPU-minutes and 36 s of an H100."]}}